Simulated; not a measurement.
{"formula": "MgMoO4", "space_group": "C2/m", "property": "relaxed structure and ground state", "method": {"name": "HSEsol", "program": "dft", "in_general": "The crystal is relaxed with density functional theory in a plane-wave PAW code, using HSEsol, a hybrid of PBEsol with a quarter of exact exchange at short range, with spin. DFT starts from a learned potential's guess (PET-MAD or PET-OMat) where that lies near the starting structure, and from the starting structure too where the guess goes far. A few collinear magnetic orders are tried wherever a moment survives, and the relaxation keeps the starting symmetry unless such an order lowers it. All this is at 0 K, for perfectly ordered crystals, without zero-point energy, spin–orbit coupling, a Hubbard U or long-range dispersion forces. Here r²SCAN relaxes each crystal first and searches its magnetic orders. HSEsol then relaxes it again on a coarser k-mesh, and its energy is corrected to the usual mesh by the change that r²SCAN shows between the two. In HSE06, where we tested it, that leaves an error of about 2 meV per atom in an insulator, and up to 20 in a metal. Where both functionals give a crystal no moments and a gap of over 0.15 eV, and r²SCAN shows that the coarser mesh displaces its structure, that is corrected in the same way.", "caveats": ["HSEsol keeps HSE06's screening length, which HSE06's authors chose partly by its agreement with 13 solids' measured band gaps, and this crystal may have been among them."]}, "structure": {"cell": {"a": 10.22, "b": 9.214, "c": 6.99, "beta": 107.09}, "sites": [["Mg", "4g", 0, 0.1793, 0], ["Mg", "4i", 0.2011, 0, 0.3581], ["Mo", "4h", 0, 0.2497, 0.5], ["Mo", "4i", 0.2698, 0, 0.9051], ["O", "4i", 0.141, 0, 0.0389], ["O", "4i", 0.1997, 0, 0.6463], ["O", "8j", 0.0415, 0.1528, 0.3044], ["O", "8j", 0.1343, 0.345, 0.0284], ["O", "8j", 0.1409, 0.3555, 0.6076]], "relaxed_in": "HSEsol", "starting_structure": "a measured one from the Crystallography Open Database", "before_relaxation": {"space_group": "C2/m", "cell": {"a": 10.157, "b": 9.246, "c": 7.03, "beta": 105.9}, "sites": [["Mg", "4g", 0, 0.1766, 0], ["Mg", "4i", 0.1986, 0, 0.3593], ["Mo", "4h", 0, 0.2534, 0.5], ["Mo", "4i", 0.2712, 0, 0.9047], ["O", "4i", 0.1393, 0, 0.0383], ["O", "4i", 0.2003, 0, 0.6318], ["O", "8j", 0.0387, 0.1513, 0.3036], ["O", "8j", 0.1309, 0.3482, 0.0225], ["O", "8j", 0.1342, 0.3573, 0.6113]]}}, "values": {"volume_Å3_per_atom": 13.11, "density_g_per_cm3": 3.89, "formation_energy_eV_per_atom": -2.348, "band_gap_eV": 5.37, "least_direct_gap_eV": 5.42, "magnetic_order": "none"}, "measured": ["Measured at 293 K: a = 10.157 Å, b = 9.246 Å, c = 7.030 Å and β = 105.90° (Gemmi et al., Journal of Applied Crystallography, 2015; COD 2300504). The relaxed volume is 0.9% smaller. In the measured cell, the relaxed fractional coordinates put every atom within 0.11 Å of its measured place."], "notes_on_the_results": {"notes": ["Relaxed MgMoO₄: space group C2/m, 24 atoms in the primitive cell, 13.11 Å³ per atom, 3.89 g/cm³", "Neighbours: Mg1 and Mg2 have 6 O at 2.02 to 2.16 Å [MgO₆ octahedron, angles 80 to 99°]. Mo1 and Mo2 have 4 O at 1.72 to 1.82 Å [MoO₄ tetrahedron, angles 105 to 120°]. O1 has 1 Mo at 1.82 Å and 3 Mg (1 at 2.13 and 2 at 2.16 Å). O2, O4 and O5 have 1 Mo at 1.72 to 1.74 Å and 1 Mg at 2.02 to 2.05 Å. O3 has 1 Mo at 1.79 Å and 2 Mg at 2.06 and 2.10 Å. The shortest Mg–Mg distance is 3.19 Å and Mg–Mo 3.42 Å.", "Formation energy: −2.348 eV per atom, from hcp Mg (space group P6_3/mmc), bcc Mo (space group Im-3m) and O₂ molecules.", "Magnetism: no moments.", "r²SCAN had relaxed the crystal to 13.38 Å³ per atom.", "Band gap (HSEsol): 5.37 eV, indirect, from the zone-boundary point k = (1, 0, 0) to Γ. The least direct gap is 5.42 eV, at Γ. On this structure r²SCAN's gap is 4.30 eV, and its least direct gap is 4.35 eV. Here k is in the reciprocal axes of the conventional cell."]}, "run_times": {"this_calculation": ["r²SCAN single point, 2 runs (24 atoms): 7 s (36 k-points, spin-polarised) and 13 s (147 k-points) on 16 vCPUs (Intel Xeon).", "r²SCAN single point, 2 runs (24 atoms): 8 s (12 k-points) and 38 s (120 k-points) on 4 vCPUs.", "r²SCAN relaxation (24 atoms, 36 k-points, 5 steps): 14 s on 4 vCPUs (Intel Xeon 6975P-C).", "HSEsol relaxation (24 atoms, 12 k-points, 5 steps): 4.7 min on 16 vCPUs (Intel Xeon).", "r²SCAN single point with band energies, 4 runs (24 atoms, 36 k-points): from 6 s (bands at 17 k-points) to 10 s (bands at 77 k-points) on 16 vCPUs, summing to 32 s.", "HSEsol single point with band energies (24 atoms, 18 k-points, bands at 5 k-points): 98 s on 16 vCPUs (Intel Xeon).", "Together these used 2.0 vCPU-hours."]}}